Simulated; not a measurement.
{"formula": "LaIrCuSi2", "space_group": "I-4m2", "property": "optical response and colour of a metal", "method": {"name": "r²SCAN", "program": "dft", "known_error": "In our tests on 21 metals, its reflectance near 633 nm missed the measured one by 4 percentage points in the median, but by 19 to 28 in copper, TiN and AuAl₂, and in an earlier test by 38 in VN."}, "notes": ["The spectrum is that of independent particles, without local fields or spin–orbit coupling. The free electrons' damping isn't calculated, but taken as 0.1 eV. The transitions between bands are smeared by 0.1 eV, and their lifetimes, which would smooth peaks and dips, are left out.", "A reflectance is a flat surface's at normal incidence, and the colour is that of its mirror reflection in daylight. They and ε are means over polarisations. The film is free-standing and has that mean ε, and the sunlight is AM1.5G. The sphere is far smaller than the wavelength, and a value for a range is a mean over photon energy. The dip is the lowest clear local minimum from 390 to 750 nm, and its place is only rough.", "r²SCAN puts the filled d bands of Cu too high, so any transitions from them begin too low, in a true metal by some tenths of an eV. r²SCAN misplaces the f levels of La, so the transitions from or to them are unreliable.", "The lowest plasmon is taken as the first energy at which ε₁ rises through zero with an ε₂ under 2, or under 5 if that zero is sharp. The strongest peak of energy loss can lie far higher. Over 8 eV ε₁ often grazes zero, so the plasmon can be many eV wide, and another zero could have counted. Its energy hasn't been tested against measurement."], "values": {"unscreened_plasma_energy_of_free_electrons_eV": 4.38, "least_unscreened_plasma_energy_over_polarisations_eV": 3.81, "polarisation_of_plasmon_and_onset": "along c", "lowest_plasmon_eV": 15.61, "interband_onset_eV": null, "reflectance_percent": {"450 nm": 38, "550 nm": 45, "633 nm": 46, "650 nm": 46}, "permittivity_at_633_nm": {"ε1": 0.52, "ε2": 12}, "dip_in_reflectance": {"wavelength_nm": 480, "reflectance_percent": 36}, "interband_ε2": {"0.5 eV": 61, "0.75 eV": 47, "1 eV": 36, "1.25 eV": 22, "1.5 eV": 14, "2 eV": 11, "3 eV": 10, "5 eV": 8.3}, "colour_CIELAB": {"L*": 72, "a*": 0, "b*": 8, "C*": 8}, "sunlight_absorbed_by_an_opaque_piece_percent": 44, "daylight_through_a_10_nm_film_percent": 36, "width_of_hyperbolic_range_eV": 0.0, "absorption_of_a_small_sphere_in_water_um2_per_um3": {"400 to 700 nm": 19, "700 to 1350 nm": 7.7}, "mean_interband_ε2_from_800_to_2500_nm": 34}, "structure": {"cell": {"a": 4.151, "c": 10.111}, "sites": [["La", "2a", 0, 0, 0], ["Ir", "2c", 0, 0.5, 0.25], ["Cu", "2d", 0, 0.5, 0.75], ["Si", "4e", 0, 0, 0.3735]], "relaxed_in": "r²SCAN", "starting_structure": "a calculated one from the Open Quantum Materials Database"}, "ground_state": {"method": "r²SCAN", "program": "dft", "energy_above_hull_meV_per_atom": 91, "magnetic_order": "none"}, "notes_on_the_results": {"notes": ["The free electrons' plasma energy is 4.38 eV (3.8 across c and 5.3 along c). The plasmon is given for light polarised along c, where the crystal conducts best. That polarisation's ε₁ first rises through zero at 2.36 eV, but with an ε₂ of 7.0 that is too damped to count as a plasmon. The lowest zero that is sharp, or has little loss, is the plasmon at 15.61 eV.", "Up to 8 eV, the mean ε₂ of the transitions between bands has a local peak of 61 at 0.5 eV. For light polarised along c, the ε₂ of the transitions between bands is already over 1 at 0.3 eV, the lowest energy that is looked at, so no onset is given. A clear window, in which it stays under 1 just above the plasmon, is looked for only where the plasmon lies under 5 eV.", "At 633 nm, by axis, ε is 3.7 + 12i across c and −5.9 + 11i along c. Depending on the polarisation, it reflects 41% across c and 58% along c, a contrast of 17 points.", "The absorption of a small sphere of it in water has no strong, clear peak between 0.5 and 5 eV, but rises to 45 μm² per μm³ by 5 eV. The sphere's plasmon needs ε₁ near −3.5 and a small ε₂.", "From 1.79 eV to 2.36 eV, ε₁ is negative for one polarisation and positive for another. But to count as hyperbolic it has to be larger in size than ε₂ in both, and no such range is 0.05 eV wide. Within that stretch it comes nearest at 2.00 eV, where ε is 4.2 + 13i across c and −5.4 + 9.5i along c."]}, "run_times": {"this_property": ["r²SCAN single point with independent-particle optics (5 atoms, 864 k-points, 72 bands, k·p interpolation between the k-points): 51 s on 4 vCPUs (Intel Xeon)."]}}